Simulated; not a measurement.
{"material": "amorphous Ga₀.₈Sn₀.₂O₁.₆ on GaN", "family": "amorphous insulators on GaN and silicon carbide", "design": {"channel": "GaN", "host": "Ga", "guest": "Sn", "share": 0.2, "nitrogen": 0}, "what": "one periodic stack of amorphous Ga₀.₈Sn₀.₂O₁.₆ and GaN(0001), with two interfaces", "formula": "Ga160Sn10H18N120O89", "method": "Quenched from the melt with the learned potential PET-MAD, and partly relaxed in r²SCAN with the channel's inner planes held. The barriers use this stack's line-up, HSE06 edges for the channel, and dielectric-dependent PBE0 edges for the vibrating glass. The channel is two mirrored halves, whose backs are capped with hydrogen and face each other across a gap.", "check_against_measurements": {"summary": "Barriers for holes were compared with 18 photoemission values from three groups, mostly of simple oxides on GaN. A change of insulator within one group's values was 0.63 eV off, against 1.03 eV for predicting no change, but among the metal oxides alone it was hardly better than predicting no change. Barriers for electrons failed the same check (1.6 eV off, no better than no change), and oxynitrides, the interface's own dipole and the other properties are unchecked.", "properties": {"barrier for holes": {"bar": "missed, with an error in a change of 0.63 eV, where 0.5 was allowed and predicting no change gives 1.03", "least_change_taken_as_resolved": "0.65 eV"}}, "failed": {"barrier for electrons": "an error in a change of 1.63 eV, against a bar of 0.50 and 1.60 for predicting no change"}}, "known_limit": "Against 12 measured cases on GaN and SiC, ten of this method's conduction edges were within about 0.8 eV, as often high as low. MgO's was about 3 eV too low, and that of an oxide of Al and Ti 1.5 eV too high. So a change in the barrier for electrons between insulators was no better than predicting none.", "caveats": ["By our own rule, a cell is partly crystallised if its cations' strongest Bragg peak is over half a perfect crystal's. Glassy ones have 0.15 to 0.4 of it, and some lie between.", "The hybrid's gaps of these glasses can miss those of real films by about 2 eV either way. Silica's is 9.9 eV against a measured 8.9 (Afanas'ev and Stesmans, 2000), and MgO's barriers on GaN are 2.3 eV for holes and 0.1 for electrons, against a measured 1.2 and 2.8 (Supardan and colleagues, 2019)."], "against_photoemission": "This very pair wasn't compared. In the check's Ga₂O₃ on GaN, the insulator's conduction edge over the channel's valence edge is 0.38 eV below one group's measured value, and the barrier for holes is within 0.1 eV of one group's measured value. This design may miss by another amount.", "quench_ps": 14.1, "partly_crystallised": false, "strongest_bragg_peak_of_the_cations": 0.371, "barriers_ev": {"electrons": -0.112, "holes": 1.11}, "r2scan_gap_at_one_k_point_ev": 1.864, "largest_force_left_ev_angstrom": 0.116, "structure_from_learned_potential": {"lattice_angstrom": [[9.567, 5.524, 0.0], [-9.567, 5.524, 0.0], [0.0, 0.0, 47.035]], "sites_fractional": [["Ga", 0.9979, 0.4918, 0.5952], ["Ga", 0.1636, 0.8247, 0.5973], ["Ga", 0.9947, 0.9907, 0.5978], ["Ga", 0.1676, 0.3293, 0.5978], ["Ga", 0.3311, 0.6602, 0.5949], ["Ga", 0.3347, 0.1574, 0.5971], ["Ga", 0.5005, 0.4941, 0.5996], ["Ga", 0.6621, 0.8266, 0.596], ["Ga", 0.498, 0.9934, 0.5969], ["Ga", 0.6617, 0.3248, 0.5961], ["Ga", 0.8323, 0.6628, 0.5978], ["Ga", 0.8325, 0.1624, 0.594], ["N", 0.1638, 0.6584, 0.5821], ["N", 0.3308, 0.9911, 0.583], ["N", 0.1646, 0.1594, 0.5849], ["N", 0.3351, 0.4938, 0.5833], ["N", 0.4975, 0.8282, 0.5825], ["N", 0.498, 0.3284, 0.5829], ["N", 0.6648, 0.6601, 0.5838], ["N", 0.83, 0.9932, 0.5826], ["N", 0.6636, 0.1594, 0.5821], ["N", 0.8306, 0.4949, 0.5836], ["N", 0.9977, 0.8284, 0.5831], ["N", 0.0028, 0.3288, 0.5819], ["Ga", 0.1664, 0.6661, 0.5411], ["Ga", 0.333, 0.9988, 0.5417], ["Ga", 0.1664, 0.1657, 0.5424], ["Ga", 0.3341, 0.4987, 0.5419], ["Ga", 0.4999, 0.8332, 0.5413], ["Ga", 0.4997, 0.3333, 0.5418], ["Ga", 0.6661, 0.665, 0.5421], ["Ga", 0.8331, 0.9987, 0.5413], ["Ga", 0.6658, 0.1657, 0.5411], ["Ga", 0.8328, 0.4997, 0.5418], ["Ga", 0.9997, 0.8328, 0.5419], ["Ga", 0.0014, 0.3334, 0.541], ["N", 0.0, 0.5, 0.5277], ["N", 0.1667, 0.8333, 0.5277], ["N", 0.0, 0.0, 0.5277], ["N", 0.1667, 0.3333, 0.5277], ["N", 0.3333, 0.6667, 0.5277], ["N", 0.3333, 0.1667, 0.5277], ["N", 0.5, 0.5, 0.5277], ["N", 0.6667, 0.8333, 0.5277], ["N", 0.5, 0.0, 0.5277], ["N", 0.6667, 0.3333, 0.5277], ["N", 0.8333, 0.6667, 0.5277], ["N", 0.8333, 0.1667, 0.5277], ["Ga", 0.0, 0.5, 0.4861], ["Ga", 0.1667, 0.8333, 0.4861], ["Ga", 0.0, 0.0, 0.4861], ["Ga", 0.1667, 0.3333, 0.4861], ["Ga", 0.3333, 0.6667, 0.4861], ["Ga", 0.3333, 0.1667, 0.4861], ["Ga", 0.5, 0.5, 0.4861], ["Ga", 0.6667, 0.8333, 0.4861], ["Ga", 0.5, 0.0, 0.4861], ["Ga", 0.6667, 0.3333, 0.4861], ["Ga", 0.8333, 0.6667, 0.4861], ["Ga", 0.8333, 0.1667, 0.4861], ["N", 0.1667, 0.6667, 0.4725], ["N", 0.3333, 1.0, 0.4725], ["N", 0.1667, 0.1667, 0.4725], ["N", 0.3333, 0.5, 0.4725], ["N", 0.5, 0.8333, 0.4725], ["N", 0.5, 0.3333, 0.4725], ["N", 0.6667, 0.6667, 0.4725], ["N", 0.8333, 1.0, 0.4725], ["N", 0.6667, 0.1667, 0.4725], ["N", 0.8333, 0.5, 0.4725], ["N", 0.0, 0.8333, 0.4725], ["N", 1.0, 0.3333, 0.4725], ["Ga", 0.1667, 0.6667, 0.4309], ["Ga", 0.3333, 1.0, 0.4309], ["Ga", 0.1667, 0.1667, 0.4309], ["Ga", 0.3333, 0.5, 0.4309], ["Ga", 0.5, 0.8333, 0.4309], ["Ga", 0.5, 0.3333, 0.4309], ["Ga", 0.6667, 0.6667, 0.4309], ["Ga", 0.8333, 1.0, 0.4309], ["Ga", 0.6667, 0.1667, 0.4309], ["Ga", 0.8333, 0.5, 0.4309], ["Ga", 0.0, 0.8333, 0.4309], ["Ga", 1.0, 0.3333, 0.4309], ["N", 0.0, 0.5, 0.4173], ["N", 0.1667, 0.8333, 0.4173], ["N", 0.0, 0.0, 0.4173], ["N", 0.1667, 0.3333, 0.4173], ["N", 0.3333, 0.6667, 0.4173], ["N", 0.3333, 0.1667, 0.4173], ["N", 0.5, 0.5, 0.4173], ["N", 0.6667, 0.8333, 0.4173], ["N", 0.5, 0.0, 0.4173], ["N", 0.6667, 0.3333, 0.4173], ["N", 0.8333, 0.6667, 0.4173], ["N", 0.8333, 0.1667, 0.4173], ["Ga", 0.0, 0.5, 0.3757], ["Ga", 0.1667, 0.8333, 0.3757], ["Ga", 0.0, 0.0, 0.3757], ["Ga", 0.1667, 0.3333, 0.3757], ["Ga", 0.3333, 0.6667, 0.3757], ["Ga", 0.3333, 0.1667, 0.3757], ["Ga", 0.5, 0.5, 0.3757], ["Ga", 0.6667, 0.8333, 0.3757], ["Ga", 0.5, 0.0, 0.3757], ["Ga", 0.6667, 0.3333, 0.3757], ["Ga", 0.8333, 0.6667, 0.3757], ["Ga", 0.8333, 0.1667, 0.3757], ["N", 0.1667, 0.6667, 0.362], ["N", 0.3333, 1.0, 0.362], ["N", 0.1667, 0.1667, 0.362], ["N", 0.3333, 0.5, 0.362], ["N", 0.5, 0.8333, 0.362], ["N", 0.5, 0.3333, 0.362], ["N", 0.6667, 0.6667, 0.362], ["N", 0.8333, 1.0, 0.362], ["N", 0.6667, 0.1667, 0.362], ["N", 0.8333, 0.5, 0.362], ["N", 0.0, 0.8333, 0.362], ["N", 1.0, 0.3333, 0.362], ["H", 0.3333, 1.0, 0.3404], ["H", 0.1667, 0.1667, 0.3404], ["H", 0.3333, 0.5, 0.3404], ["H", 0.5, 0.8333, 0.3404], ["H", 0.6667, 0.6667, 0.3404], ["H", 0.6667, 0.1667, 0.3404], ["H", 0.8333, 0.5, 0.3404], ["H", 0.0, 0.8333, 0.3404], ["H", 1.0, 0.3333, 0.3404], ["Ga", 0.9972, 0.5052, 0.9972], ["Ga", 0.167, 0.8332, 0.0005], ["Ga", 0.999, 0.002, 0.0], ["Ga", 0.1641, 0.3306, 0.0014], ["Ga", 0.3279, 0.6644, 0.0023], ["Ga", 0.33, 0.1604, 0.9988], ["Ga", 0.4973, 0.4989, 0.0016], ["Ga", 0.6614, 0.828, 0.0027], ["Ga", 0.4992, 0.9994, 0.0017], ["Ga", 0.6653, 0.3324, 0.0011], ["Ga", 0.8264, 0.6634, 0.9978], ["Ga", 0.8274, 0.1643, 0.9985], ["N", 0.1606, 0.6641, 0.0143], ["N", 0.3318, 0.9992, 0.0146], ["N", 0.1664, 0.1645, 0.014], ["N", 0.3294, 0.4978, 0.0149], ["N", 0.4957, 0.8308, 0.0145], ["N", 0.4955, 0.3287, 0.0129], ["N", 0.6657, 0.6637, 0.0149], ["N", 0.8309, 0.0008, 0.0135], ["N", 0.6669, 0.1669, 0.0144], ["N", 0.8321, 0.5017, 0.0131], ["N", 0.9956, 0.8313, 0.0116], ["N", 0.9948, 0.3342, 0.0111], ["Ga", 0.1651, 0.6659, 0.0553], ["Ga", 0.333, 0.0002, 0.0554], ["Ga", 0.1672, 0.1662, 0.0552], ["Ga", 0.3331, 0.4997, 0.0558], ["Ga", 0.4993, 0.8331, 0.0558], ["Ga", 0.499, 0.3321, 0.0549], ["Ga", 0.6674, 0.666, 0.0557], ["Ga", 0.8337, 0.001, 0.0551], ["Ga", 0.6674, 0.1668, 0.0554], ["Ga", 0.834, 0.501, 0.0546], ["Ga", 0.9989, 0.8326, 0.0542], ["Ga", 0.9987, 0.3339, 0.0541], ["N", 0.0, 0.5, 0.0688], ["N", 0.1667, 0.8333, 0.0688], ["N", 0.0, 0.0, 0.0688], ["N", 0.1667, 0.3333, 0.0688], ["N", 0.3333, 0.6667, 0.0688], ["N", 0.3333, 0.1667, 0.0688], ["N", 0.5, 0.5, 0.0688], ["N", 0.6667, 0.8333, 0.0688], ["N", 0.5, 0.0, 0.0688], ["N", 0.6667, 0.3333, 0.0688], ["N", 0.8333, 0.6667, 0.0688], ["N", 0.8333, 0.1667, 0.0688], ["Ga", 0.0, 0.5, 0.1104], ["Ga", 0.1667, 0.8333, 0.1104], ["Ga", 0.0, 0.0, 0.1104], ["Ga", 0.1667, 0.3333, 0.1104], ["Ga", 0.3333, 0.6667, 0.1104], ["Ga", 0.3333, 0.1667, 0.1104], ["Ga", 0.5, 0.5, 0.1104], ["Ga", 0.6667, 0.8333, 0.1104], ["Ga", 0.5, 0.0, 0.1104], ["Ga", 0.6667, 0.3333, 0.1104], ["Ga", 0.8333, 0.6667, 0.1104], ["Ga", 0.8333, 0.1667, 0.1104], ["N", 0.1667, 0.6667, 0.124], ["N", 0.3333, 1.0, 0.124], ["N", 0.1667, 0.1667, 0.124], ["N", 0.3333, 0.5, 0.124], ["N", 0.5, 0.8333, 0.124], ["N", 0.5, 0.3333, 0.124], ["N", 0.6667, 0.6667, 0.124], ["N", 0.8333, 1.0, 0.124], ["N", 0.6667, 0.1667, 0.124], ["N", 0.8333, 0.5, 0.124], ["N", 0.0, 0.8333, 0.124], ["N", 1.0, 0.3333, 0.124], ["Ga", 0.1667, 0.6667, 0.1657], ["Ga", 0.3333, 1.0, 0.1657], ["Ga", 0.1667, 0.1667, 0.1657], ["Ga", 0.3333, 0.5, 0.1657], ["Ga", 0.5, 0.8333, 0.1657], ["Ga", 0.5, 0.3333, 0.1657], ["Ga", 0.6667, 0.6667, 0.1657], ["Ga", 0.8333, 1.0, 0.1657], ["Ga", 0.6667, 0.1667, 0.1657], ["Ga", 0.8333, 0.5, 0.1657], ["Ga", 0.0, 0.8333, 0.1657], ["Ga", 1.0, 0.3333, 0.1657], ["N", 0.0, 0.5, 0.1793], ["N", 0.1667, 0.8333, 0.1793], ["N", 0.0, 0.0, 0.1793], ["N", 0.1667, 0.3333, 0.1793], ["N", 0.3333, 0.6667, 0.1793], ["N", 0.3333, 0.1667, 0.1793], ["N", 0.5, 0.5, 0.1793], ["N", 0.6667, 0.8333, 0.1793], ["N", 0.5, 0.0, 0.1793], ["N", 0.6667, 0.3333, 0.1793], ["N", 0.8333, 0.6667, 0.1793], ["N", 0.8333, 0.1667, 0.1793], ["Ga", 0.0, 0.5, 0.2209], ["Ga", 0.1667, 0.8333, 0.2209], ["Ga", 0.0, 0.0, 0.2209], ["Ga", 0.1667, 0.3333, 0.2209], ["Ga", 0.3333, 0.6667, 0.2209], ["Ga", 0.3333, 0.1667, 0.2209], ["Ga", 0.5, 0.5, 0.2209], ["Ga", 0.6667, 0.8333, 0.2209], ["Ga", 0.5, 0.0, 0.2209], ["Ga", 0.6667, 0.3333, 0.2209], ["Ga", 0.8333, 0.6667, 0.2209], ["Ga", 0.8333, 0.1667, 0.2209], ["N", 0.1667, 0.6667, 0.2345], ["N", 0.3333, 1.0, 0.2345], ["N", 0.1667, 0.1667, 0.2345], ["N", 0.3333, 0.5, 0.2345], ["N", 0.5, 0.8333, 0.2345], ["N", 0.5, 0.3333, 0.2345], ["N", 0.6667, 0.6667, 0.2345], ["N", 0.8333, 1.0, 0.2345], ["N", 0.6667, 0.1667, 0.2345], ["N", 0.8333, 0.5, 0.2345], ["N", 0.0, 0.8333, 0.2345], ["N", 1.0, 0.3333, 0.2345], ["H", 0.3333, 1.0, 0.2562], ["H", 0.1667, 0.1667, 0.2562], ["H", 0.3333, 0.5, 0.2562], ["H", 0.5, 0.8333, 0.2562], ["H", 0.6667, 0.6667, 0.2562], ["H", 0.6667, 0.1667, 0.2562], ["H", 0.8333, 0.5, 0.2562], ["H", 0.0, 0.8333, 0.2562], ["H", 1.0, 0.3333, 0.2562], ["O", 0.2992, 0.6413, 0.9635], ["O", 0.1241, 0.285, 0.8706], ["Ga", 0.1535, 0.3069, 0.6989], ["Ga", 0.7807, 0.0972, 0.706], ["O", 0.5506, 0.4073, 0.8152], ["Ga", 0.7258, 0.679, 0.7238], ["Ga", 0.2609, 0.9829, 0.8344], ["O", 0.6164, 0.9982, 0.7297], ["O", 0.6414, 0.2595, 0.8564], ["Ga", 0.4866, 0.816, 0.652], ["Ga", 0.8184, 0.311, 0.654], ["Ga", 0.2695, 0.6376, 0.7084], ["O", 0.7812, 0.2715, 0.7332], ["Ga", 0.8178, 0.4368, 0.7184], ["O", 0.143, 0.7998, 0.8529], ["Ga", 0.3084, 0.9563, 0.7752], ["Ga", 0.8159, 0.8213, 0.8318], ["O", 0.6929, 0.4984, 0.72], ["O", 0.8974, 0.9488, 0.8615], ["O", 0.403, 0.0468, 0.6901], ["O", 0.3414, 0.905, 0.8109], ["O", 0.3632, 0.159, 0.6356], ["O", 0.2033, 0.5397, 0.9136], ["O", 0.152, 0.7986, 0.6348], ["O", 0.163, 0.0131, 0.7266], ["O", 0.6393, 0.8085, 0.6354], ["Ga", 0.6562, 0.6747, 0.9394], ["Sn", 0.0035, 0.6555, 0.6582], ["O", 0.6106, 0.7197, 0.742], ["O", 0.0433, 0.0198, 0.779], ["Ga", 0.4758, 0.4447, 0.8976], ["Ga", 0.7765, 0.6095, 0.8775], ["O", 0.2018, 0.8356, 0.9625], ["O", 0.7984, 0.9634, 0.6799], ["O", 0.9542, 0.9732, 0.6369], ["O", 0.9545, 0.7828, 0.819], ["O", 0.6832, 0.6644, 0.8516], ["Ga", 0.9493, 0.9007, 0.8964], ["Ga", 0.0323, 0.0596, 0.7413], ["O", 0.0464, 0.4988, 0.8616], ["O", 0.4172, 0.2697, 0.8795], ["O", 0.9737, 0.2346, 0.6858], ["O", 0.8551, 0.0266, 0.7365], ["O", 0.483, 0.8439, 0.777], ["O", 0.4989, 0.9802, 0.6366], ["O", 0.1812, 0.3243, 0.9626], ["Ga", 0.2274, 0.1981, 0.8783], ["O", 0.452, 0.617, 0.8094], ["O", 0.7947, 0.8624, 0.918], ["O", 0.9884, 0.5778, 0.7325], ["O", 0.7914, 0.6351, 0.958], ["O", 0.2747, 0.3238, 0.7928], ["Ga", 0.3535, 0.9868, 0.9421], ["O", 0.1304, 0.5982, 0.6797], ["O", 0.7976, 0.1345, 0.9573], ["O", 0.6641, 0.5136, 0.9081], ["O", 0.8257, 0.5133, 0.852], ["Ga", 0.6351, 0.1522, 0.7574], ["Ga", 0.5137, 0.5344, 0.8327], ["O", 0.3945, 0.4801, 0.8645], ["O", 0.277, 0.8256, 0.915], ["O", 0.5038, 0.4725, 0.6387], ["O", 0.3393, 0.7057, 0.8575], ["O", 0.2463, 0.2196, 0.685], ["O", 0.115, 0.0649, 0.9064], ["O", 0.1812, 0.0932, 0.8438], ["Ga", 0.8185, 0.9822, 0.9469], ["O", 0.3367, 0.6588, 0.6343], ["O", 0.8275, 0.4667, 0.6773], ["O", 0.7993, 0.3563, 0.9131], ["O", 0.1386, 0.253, 0.736], ["Sn", 0.064, 0.5564, 0.7694], ["Ga", 0.9481, 0.1364, 0.8577], ["Ga", 0.518, 0.1426, 0.6579], ["Sn", 0.3804, 0.7443, 0.8115], ["O", 0.4974, 0.5227, 0.9635], ["O", 0.8393, 0.3125, 0.8249], ["Ga", 0.1918, 0.5078, 0.6539], ["Sn", 0.6756, 0.8942, 0.7629], ["Sn", 0.0123, 0.63, 0.8305], ["O", 0.1236, 0.8068, 0.7692], ["O", 0.3036, 0.1004, 0.7976], ["O", 0.6968, 0.168, 0.6789], ["O", 0.6613, 0.2953, 0.6347], ["Ga", 0.2855, 0.8182, 0.8768], ["O", 0.5116, 0.0253, 0.9635], ["O", 0.3014, 0.3329, 0.9173], ["O", 0.275, 0.4879, 0.6894], ["O", 0.4327, 0.0574, 0.7465], ["O", 0.836, 0.6715, 0.6376], ["O", 0.9372, 0.7327, 0.8946], ["O", 0.3015, 0.1219, 0.959], ["Ga", 0.7886, 0.8106, 0.6573], ["O", 0.1707, 0.6178, 0.8069], ["O", 0.8316, 0.1631, 0.8796], ["Ga", 0.8896, 0.224, 0.7985], ["Sn", 0.3271, 0.501, 0.9412], ["O", 0.7744, 0.837, 0.7947], ["Ga", 0.5025, 0.1658, 0.8807], ["O", 0.1873, 0.3459, 0.6376], ["Ga", 0.205, 0.386, 0.7644], ["O", 0.9002, 0.7845, 0.7431], ["O", 0.7305, 0.0878, 0.7817], ["Ga", 0.1479, 0.147, 0.8072], ["O", 0.6014, 0.2553, 0.7849], ["Ga", 0.4414, 0.2865, 0.7837], ["Ga", 0.3628, 0.309, 0.6539], ["O", 0.6903, 0.3351, 0.9623], ["Ga", 0.1758, 0.1687, 0.942], ["O", 0.4391, 0.7905, 0.6897], ["Ga", 0.9245, 0.1024, 0.6562], ["O", 0.2624, 0.7927, 0.7247], ["O", 0.2302, 0.5519, 0.7474], ["O", 0.6928, 0.6695, 0.6839], ["O", 0.3792, 0.0016, 0.8646], ["O", 0.4149, 0.3069, 0.7458], ["Ga", 0.1752, 0.6743, 0.9408], ["O", 0.985, 0.157, 0.8196], ["O", 0.0287, 0.3592, 0.7766], ["Sn", 0.0799, 0.7973, 0.7249], ["O", 0.992, 0.4758, 0.6353], ["Sn", 0.8412, 0.3412, 0.8706], ["Sn", 0.3627, 0.1759, 0.714], ["Ga", 0.9446, 0.8235, 0.7813], ["Ga", 0.6909, 0.3496, 0.8183], ["Ga", 0.6578, 0.4895, 0.677], ["O", 0.4974, 0.6144, 0.9151], ["O", 0.8574, 0.1867, 0.6325], ["O", 0.9961, 0.5473, 0.9573], ["Ga", 0.6673, 0.1829, 0.9407], ["O", 0.9988, 0.0372, 0.961], ["O", 0.6739, 0.8237, 0.9642], ["O", 0.5095, 0.3092, 0.6808], ["O", 0.5119, 0.1142, 0.9168], ["Sn", 0.2244, 0.5011, 0.8724], ["Ga", 0.8115, 0.4918, 0.9395], ["O", 0.9875, 0.7712, 0.6884], ["O", 0.9063, 0.5423, 0.7941], ["Ga", 0.4413, 0.9331, 0.7132]]}, "structure_after_r2scan": {"lattice_angstrom": [[9.567, 5.524, 0.0], [-9.567, 5.524, 0.0], [0.0, 0.0, 47.035]], "sites_fractional": [["Ga", 0.9994, 0.497, 0.595], ["Ga", 0.166, 0.8303, 0.5967], ["Ga", 0.9989, 0.9972, 0.5972], ["Ga", 0.1677, 0.3353, 0.5976], ["Ga", 0.3337, 0.6653, 0.5945], ["Ga", 0.3387, 0.1633, 0.5974], ["Ga", 0.5002, 0.4984, 0.598], ["Ga", 0.6655, 0.8314, 0.5958], ["Ga", 0.5005, 0.9979, 0.5962], ["Ga", 0.6647, 0.3307, 0.596], ["Ga", 0.8341, 0.6683, 0.598], ["Ga", 0.8343, 0.1674, 0.5942], ["N", 0.1658, 0.6634, 0.5821], ["N", 0.3337, 0.9967, 0.583], ["N", 0.169, 0.1661, 0.5851], ["N", 0.3346, 0.4983, 0.5828], ["N", 0.5004, 0.8327, 0.5824], ["N", 0.5006, 0.3327, 0.5826], ["N", 0.667, 0.6648, 0.5836], ["N", 0.8328, 0.9985, 0.5826], ["N", 0.6656, 0.1645, 0.5821], ["N", 0.8325, 0.5004, 0.5836], ["N", 0.9996, 0.8331, 0.583], ["N", 0.0031, 0.3337, 0.5817], ["Ga", 0.1665, 0.6665, 0.5411], ["Ga", 0.3333, 0.9997, 0.5416], ["Ga", 0.1672, 0.1668, 0.5425], ["Ga", 0.3336, 0.4992, 0.5416], ["Ga", 0.5003, 0.8337, 0.5411], ["Ga", 0.5, 0.3336, 0.5416], ["Ga", 0.6667, 0.6658, 0.5419], ["Ga", 0.8334, 0.9995, 0.5413], ["Ga", 0.6661, 0.1663, 0.5411], ["Ga", 0.833, 0.5005, 0.5417], ["Ga", 0.9997, 0.8333, 0.5417], ["Ga", 0.0013, 0.3339, 0.5409], ["N", 0.0, 0.5, 0.5277], ["N", 0.1667, 0.8333, 0.5277], ["N", 0.0, 0.0, 0.5277], ["N", 0.1667, 0.3333, 0.5277], ["N", 0.3333, 0.6667, 0.5277], ["N", 0.3333, 0.1667, 0.5277], ["N", 0.5, 0.5, 0.5277], ["N", 0.6667, 0.8333, 0.5277], ["N", 0.5, 0.0, 0.5277], ["N", 0.6667, 0.3333, 0.5277], ["N", 0.8333, 0.6667, 0.5277], ["N", 0.8333, 0.1667, 0.5277], ["Ga", 0.0, 0.5, 0.4861], ["Ga", 0.1667, 0.8333, 0.4861], ["Ga", 0.0, 0.0, 0.4861], ["Ga", 0.1667, 0.3333, 0.4861], ["Ga", 0.3333, 0.6667, 0.4861], ["Ga", 0.3333, 0.1667, 0.4861], ["Ga", 0.5, 0.5, 0.4861], ["Ga", 0.6667, 0.8333, 0.4861], ["Ga", 0.5, 0.0, 0.4861], ["Ga", 0.6667, 0.3333, 0.4861], ["Ga", 0.8333, 0.6667, 0.4861], ["Ga", 0.8333, 0.1667, 0.4861], ["N", 0.1667, 0.6667, 0.4725], ["N", 0.3333, 1.0, 0.4725], ["N", 0.1667, 0.1667, 0.4725], ["N", 0.3333, 0.5, 0.4725], ["N", 0.5, 0.8333, 0.4725], ["N", 0.5, 0.3333, 0.4725], ["N", 0.6667, 0.6667, 0.4725], ["N", 0.8333, 1.0, 0.4725], ["N", 0.6667, 0.1667, 0.4725], ["N", 0.8333, 0.5, 0.4725], ["N", 0.0, 0.8333, 0.4725], ["N", 1.0, 0.3333, 0.4725], ["Ga", 0.1667, 0.6667, 0.4309], ["Ga", 0.3333, 1.0, 0.4309], ["Ga", 0.1667, 0.1667, 0.4309], ["Ga", 0.3333, 0.5, 0.4309], ["Ga", 0.5, 0.8333, 0.4309], ["Ga", 0.5, 0.3333, 0.4309], ["Ga", 0.6667, 0.6667, 0.4309], ["Ga", 0.8333, 1.0, 0.4309], ["Ga", 0.6667, 0.1667, 0.4309], ["Ga", 0.8333, 0.5, 0.4309], ["Ga", 0.0, 0.8333, 0.4309], ["Ga", 1.0, 0.3333, 0.4309], ["N", 0.0, 0.5, 0.4173], ["N", 0.1667, 0.8333, 0.4173], ["N", 0.0, 0.0, 0.4173], ["N", 0.1667, 0.3333, 0.4173], ["N", 0.3333, 0.6667, 0.4173], ["N", 0.3333, 0.1667, 0.4173], ["N", 0.5, 0.5, 0.4173], ["N", 0.6667, 0.8333, 0.4173], ["N", 0.5, 0.0, 0.4173], ["N", 0.6667, 0.3333, 0.4173], ["N", 0.8333, 0.6667, 0.4173], ["N", 0.8333, 0.1667, 0.4173], ["Ga", 0.0, 0.5, 0.3757], ["Ga", 0.1667, 0.8333, 0.3757], ["Ga", 0.0, 0.0, 0.3757], ["Ga", 0.1667, 0.3333, 0.3757], ["Ga", 0.3333, 0.6667, 0.3757], ["Ga", 0.3333, 0.1667, 0.3757], ["Ga", 0.5, 0.5, 0.3757], ["Ga", 0.6667, 0.8333, 0.3757], ["Ga", 0.5, 0.0, 0.3757], ["Ga", 0.6667, 0.3333, 0.3757], ["Ga", 0.8333, 0.6667, 0.3757], ["Ga", 0.8333, 0.1667, 0.3757], ["N", 0.1667, 0.6667, 0.362], ["N", 0.3333, 1.0, 0.362], ["N", 0.1667, 0.1667, 0.362], ["N", 0.3333, 0.5, 0.362], ["N", 0.5, 0.8333, 0.362], ["N", 0.5, 0.3333, 0.362], ["N", 0.6667, 0.6667, 0.362], ["N", 0.8333, 1.0, 0.362], ["N", 0.6667, 0.1667, 0.362], ["N", 0.8333, 0.5, 0.362], ["N", 0.0, 0.8333, 0.362], ["N", 1.0, 0.3333, 0.362], ["H", 0.3333, 1.0, 0.3404], ["H", 0.1667, 0.1667, 0.3404], ["H", 0.3333, 0.5, 0.3404], ["H", 0.5, 0.8333, 0.3404], ["H", 0.6667, 0.6667, 0.3404], ["H", 0.6667, 0.1667, 0.3404], ["H", 0.8333, 0.5, 0.3404], ["H", 0.0, 0.8333, 0.3404], ["H", 1.0, 0.3333, 0.3404], ["Ga", 0.002, 0.5088, 0.9979], ["Ga", 0.1682, 0.8354, 0.0004], ["Ga", 0.0023, 0.0058, 0.9998], ["Ga", 0.167, 0.3344, 0.0012], ["Ga", 0.331, 0.668, 0.0025], ["Ga", 0.3323, 0.1638, 0.9988], ["Ga", 0.5004, 0.5025, 0.0009], ["Ga", 0.6648, 0.83, 0.0024], ["Ga", 0.499, 0.0006, 0.0026], ["Ga", 0.6701, 0.3368, 0.0008], ["Ga", 0.8293, 0.6667, 0.9979], ["Ga", 0.8302, 0.1664, 0.9991], ["N", 0.1644, 0.668, 0.0146], ["N", 0.3326, 0.0019, 0.0147], ["N", 0.1693, 0.1683, 0.0139], ["N", 0.3325, 0.501, 0.0147], ["N", 0.4996, 0.8337, 0.0144], ["N", 0.4992, 0.332, 0.0124], ["N", 0.668, 0.6657, 0.0149], ["N", 0.8338, 0.0031, 0.0136], ["N", 0.6684, 0.169, 0.0142], ["N", 0.8357, 0.505, 0.0132], ["N", 0.9978, 0.8348, 0.0117], ["N", 0.9974, 0.3365, 0.0114], ["Ga", 0.1656, 0.6665, 0.0555], ["Ga", 0.3328, 0.0005, 0.0556], ["Ga", 0.1674, 0.1666, 0.0552], ["Ga", 0.3335, 0.5001, 0.0557], ["Ga", 0.5, 0.8333, 0.0558], ["Ga", 0.4994, 0.3326, 0.0547], ["Ga", 0.6675, 0.6661, 0.0556], ["Ga", 0.8339, 0.0011, 0.0551], ["Ga", 0.6676, 0.1673, 0.0555], ["Ga", 0.8344, 0.5016, 0.0547], ["Ga", 0.999, 0.8331, 0.0543], ["Ga", 0.9992, 0.3342, 0.0543], ["N", 0.0, 0.5, 0.0688], ["N", 0.1667, 0.8333, 0.0688], ["N", 0.0, 0.0, 0.0688], ["N", 0.1667, 0.3333, 0.0688], ["N", 0.3333, 0.6667, 0.0688], ["N", 0.3333, 0.1667, 0.0688], ["N", 0.5, 0.5, 0.0688], ["N", 0.6667, 0.8333, 0.0688], ["N", 0.5, 0.0, 0.0688], ["N", 0.6667, 0.3333, 0.0688], ["N", 0.8333, 0.6667, 0.0688], ["N", 0.8333, 0.1667, 0.0688], ["Ga", 0.0, 0.5, 0.1104], ["Ga", 0.1667, 0.8333, 0.1104], ["Ga", 0.0, 0.0, 0.1104], ["Ga", 0.1667, 0.3333, 0.1104], ["Ga", 0.3333, 0.6667, 0.1104], ["Ga", 0.3333, 0.1667, 0.1104], ["Ga", 0.5, 0.5, 0.1104], ["Ga", 0.6667, 0.8333, 0.1104], ["Ga", 0.5, 0.0, 0.1104], ["Ga", 0.6667, 0.3333, 0.1104], ["Ga", 0.8333, 0.6667, 0.1104], ["Ga", 0.8333, 0.1667, 0.1104], ["N", 0.1667, 0.6667, 0.124], ["N", 0.3333, 1.0, 0.124], ["N", 0.1667, 0.1667, 0.124], ["N", 0.3333, 0.5, 0.124], ["N", 0.5, 0.8333, 0.124], ["N", 0.5, 0.3333, 0.124], ["N", 0.6667, 0.6667, 0.124], ["N", 0.8333, 1.0, 0.124], ["N", 0.6667, 0.1667, 0.124], ["N", 0.8333, 0.5, 0.124], ["N", 0.0, 0.8333, 0.124], ["N", 1.0, 0.3333, 0.124], ["Ga", 0.1667, 0.6667, 0.1657], ["Ga", 0.3333, 1.0, 0.1657], ["Ga", 0.1667, 0.1667, 0.1657], ["Ga", 0.3333, 0.5, 0.1657], ["Ga", 0.5, 0.8333, 0.1657], ["Ga", 0.5, 0.3333, 0.1657], ["Ga", 0.6667, 0.6667, 0.1657], ["Ga", 0.8333, 1.0, 0.1657], ["Ga", 0.6667, 0.1667, 0.1657], ["Ga", 0.8333, 0.5, 0.1657], ["Ga", 0.0, 0.8333, 0.1657], ["Ga", 1.0, 0.3333, 0.1657], ["N", 0.0, 0.5, 0.1793], ["N", 0.1667, 0.8333, 0.1793], ["N", 0.0, 0.0, 0.1793], ["N", 0.1667, 0.3333, 0.1793], ["N", 0.3333, 0.6667, 0.1793], ["N", 0.3333, 0.1667, 0.1793], ["N", 0.5, 0.5, 0.1793], ["N", 0.6667, 0.8333, 0.1793], ["N", 0.5, 0.0, 0.1793], ["N", 0.6667, 0.3333, 0.1793], ["N", 0.8333, 0.6667, 0.1793], ["N", 0.8333, 0.1667, 0.1793], ["Ga", 0.0, 0.5, 0.2209], ["Ga", 0.1667, 0.8333, 0.2209], ["Ga", 0.0, 0.0, 0.2209], ["Ga", 0.1667, 0.3333, 0.2209], ["Ga", 0.3333, 0.6667, 0.2209], ["Ga", 0.3333, 0.1667, 0.2209], ["Ga", 0.5, 0.5, 0.2209], ["Ga", 0.6667, 0.8333, 0.2209], ["Ga", 0.5, 0.0, 0.2209], ["Ga", 0.6667, 0.3333, 0.2209], ["Ga", 0.8333, 0.6667, 0.2209], ["Ga", 0.8333, 0.1667, 0.2209], ["N", 0.1667, 0.6667, 0.2345], ["N", 0.3333, 1.0, 0.2345], ["N", 0.1667, 0.1667, 0.2345], ["N", 0.3333, 0.5, 0.2345], ["N", 0.5, 0.8333, 0.2345], ["N", 0.5, 0.3333, 0.2345], ["N", 0.6667, 0.6667, 0.2345], ["N", 0.8333, 1.0, 0.2345], ["N", 0.6667, 0.1667, 0.2345], ["N", 0.8333, 0.5, 0.2345], ["N", 0.0, 0.8333, 0.2345], ["N", 1.0, 0.3333, 0.2345], ["H", 0.3333, 1.0, 0.2562], ["H", 0.1667, 0.1667, 0.2562], ["H", 0.3333, 0.5, 0.2562], ["H", 0.5, 0.8333, 0.2562], ["H", 0.6667, 0.6667, 0.2562], ["H", 0.6667, 0.1667, 0.2562], ["H", 0.8333, 0.5, 0.2562], ["H", 0.0, 0.8333, 0.2562], ["H", 1.0, 0.3333, 0.2562], ["O", 0.3077, 0.6543, 0.9636], ["O", 0.1423, 0.3164, 0.8698], ["Ga", 0.1703, 0.328, 0.6978], ["Ga", 0.7984, 0.1141, 0.7045], ["O", 0.567, 0.4384, 0.8148], ["Ga", 0.7473, 0.7126, 0.7248], ["Ga", 0.2847, 0.0198, 0.8346], ["O", 0.6353, 0.0257, 0.7291], ["O", 0.6569, 0.2887, 0.8565], ["Ga", 0.496, 0.8242, 0.6515], ["Ga", 0.8297, 0.3294, 0.654], ["Ga", 0.2842, 0.6605, 0.707], ["O", 0.8, 0.3028, 0.734], ["Ga", 0.8431, 0.4688, 0.7199], ["O", 0.1644, 0.8336, 0.8514], ["Ga", 0.3332, 0.9907, 0.7757], ["Ga", 0.8325, 0.852, 0.8314], ["O", 0.7184, 0.5317, 0.7227], ["O", 0.9114, 0.9816, 0.8608], ["O", 0.423, 0.0727, 0.6898], ["O", 0.3725, 0.9467, 0.8117], ["O", 0.3812, 0.1714, 0.6359], ["O", 0.2107, 0.5572, 0.9134], ["O", 0.1616, 0.8146, 0.6345], ["O", 0.1813, 0.0416, 0.7257], ["O", 0.6499, 0.8201, 0.6354], ["Ga", 0.6648, 0.681, 0.9378], ["Sn", 0.0143, 0.6745, 0.6582], ["O", 0.6296, 0.7498, 0.7428], ["O", 0.0669, 0.0529, 0.7787], ["Ga", 0.486, 0.4724, 0.8961], ["Ga", 0.7943, 0.6352, 0.8772], ["O", 0.2006, 0.8415, 0.9623], ["O", 0.8185, 0.9873, 0.6789], ["O", 0.9667, 0.9905, 0.6364], ["O", 0.9723, 0.8154, 0.8188], ["O", 0.7022, 0.6948, 0.8514], ["Ga", 0.9601, 0.9261, 0.8949], ["Ga", 0.051, 0.0875, 0.741], ["O", 0.0672, 0.5314, 0.8591], ["O", 0.4335, 0.2973, 0.8792], ["O", 0.9883, 0.2553, 0.6857], ["O", 0.8731, 0.0514, 0.7361], ["O", 0.5003, 0.8774, 0.7762], ["O", 0.5088, 0.9885, 0.6361], ["O", 0.1873, 0.3356, 0.9623], ["Ga", 0.2421, 0.226, 0.8785], ["O", 0.4849, 0.6626, 0.8093], ["O", 0.8036, 0.8764, 0.9168], ["O", 0.0142, 0.6106, 0.7323], ["O", 0.799, 0.6398, 0.9581], ["O", 0.2948, 0.3571, 0.7923], ["Ga", 0.3496, 0.9948, 0.9419], ["O", 0.1414, 0.6162, 0.6792], ["O", 0.7958, 0.1339, 0.958], ["O", 0.6725, 0.5492, 0.9071], ["O", 0.8426, 0.545, 0.85], ["Ga", 0.6532, 0.1824, 0.7568], ["Ga", 0.5344, 0.5682, 0.8322], ["O", 0.4094, 0.5098, 0.8631], ["O", 0.2836, 0.8427, 0.9148], ["O", 0.4967, 0.4863, 0.6367], ["O", 0.359, 0.7376, 0.8578], ["O", 0.2626, 0.2395, 0.6843], ["O", 0.125, 0.0885, 0.9058], ["O", 0.1989, 0.1248, 0.8437], ["Ga", 0.8257, 0.9875, 0.9469], ["O", 0.343, 0.6699, 0.634], ["O", 0.8411, 0.4878, 0.6787], ["O", 0.8303, 0.417, 0.9084], ["O", 0.1554, 0.2801, 0.7353], ["Sn", 0.0943, 0.5938, 0.7689], ["Ga", 0.9661, 0.17, 0.8568], ["Ga", 0.5341, 0.1494, 0.6567], ["Sn", 0.4046, 0.7821, 0.8116], ["O", 0.5031, 0.5297, 0.9628], ["O", 0.8534, 0.3443, 0.8233], ["Ga", 0.1969, 0.5201, 0.6535], ["Sn", 0.6939, 0.9262, 0.7629], ["Sn", 0.0318, 0.6646, 0.8293], ["O", 0.1504, 0.8422, 0.7689], ["O", 0.3239, 0.1337, 0.7978], ["O", 0.7104, 0.1868, 0.6792], ["O", 0.6704, 0.3081, 0.6349], ["Ga", 0.3006, 0.8483, 0.8764], ["O", 0.5031, 0.0227, 0.9641], ["O", 0.311, 0.3505, 0.9167], ["O", 0.2888, 0.5088, 0.6884], ["O", 0.4518, 0.0874, 0.7459], ["O", 0.8458, 0.6878, 0.6379], ["O", 0.9579, 0.7636, 0.8923], ["O", 0.3058, 0.1318, 0.9587], ["Ga", 0.8035, 0.8317, 0.6571], ["O", 0.198, 0.656, 0.8065], ["O", 0.8497, 0.199, 0.8781], ["Ga", 0.9095, 0.2587, 0.7973], ["Sn", 0.3339, 0.5142, 0.9411], ["O", 0.7965, 0.8732, 0.7943], ["Ga", 0.5224, 0.1966, 0.882], ["O", 0.1687, 0.3508, 0.6373], ["Ga", 0.2249, 0.4151, 0.763], ["O", 0.9237, 0.818, 0.7431], ["O", 0.7492, 0.1196, 0.7813], ["Ga", 0.1678, 0.1807, 0.8071], ["O", 0.6152, 0.2832, 0.7846], ["Ga", 0.4585, 0.3191, 0.7831], ["Ga", 0.39, 0.3238, 0.6546], ["O", 0.7065, 0.3402, 0.962], ["Ga", 0.1828, 0.1832, 0.9416], ["O", 0.4552, 0.8113, 0.6894], ["Ga", 0.9475, 0.129, 0.6548], ["O", 0.2805, 0.8189, 0.7233], ["O", 0.254, 0.5823, 0.7463], ["O", 0.7096, 0.6946, 0.685], ["O", 0.3958, 0.0333, 0.8659], ["O", 0.431, 0.3356, 0.7452], ["Ga", 0.1839, 0.6857, 0.9404], ["O", 0.0047, 0.1918, 0.8187], ["O", 0.0518, 0.3938, 0.7761], ["Sn", 0.1016, 0.828, 0.7246], ["O", 0.9943, 0.4909, 0.6353], ["Sn", 0.8621, 0.3775, 0.8686], ["Sn", 0.3814, 0.2015, 0.7141], ["Ga", 0.9662, 0.8575, 0.7813], ["Ga", 0.6982, 0.3714, 0.8186], ["Ga", 0.6806, 0.5159, 0.6817], ["O", 0.4997, 0.6345, 0.9156], ["O", 0.8595, 0.1975, 0.6326], ["O", 0.0085, 0.5542, 0.9585], ["Ga", 0.6555, 0.1707, 0.9448], ["O", 0.006, 0.0485, 0.961], ["O", 0.6853, 0.8274, 0.964], ["O", 0.5277, 0.3413, 0.6824], ["O", 0.5223, 0.1322, 0.9176], ["Sn", 0.2408, 0.5323, 0.8718], ["Ga", 0.832, 0.5043, 0.9407], ["O", 0.0042, 0.794, 0.6884], ["O", 0.9366, 0.5829, 0.7923], ["Ga", 0.4602, 0.9571, 0.7127]]}, "definitions": "The barrier for holes is the channel's valence edge less the insulator's, and that for electrons is the insulator's conduction edge less the channel's. By our own rule, the glass's valence edge passes over one filled level for every 20 anions, which in oxides usually puts it 0.2 to 0.7 eV under the highest, and with nitrogen can put it further. Its conduction edge passes over up to as many empty levels that are spread over fewer than ten atoms.", "run_times": ["r²SCAN and HSE06 on the channel's crystal (4 atoms): 11 s on 16 vCPUs (Intel Xeon).", "melt, quench and vibrations of the glass with PET-MAD, 6 runs (117 atoms): 2,495 to 3,438 s each on 4 vCPUs (AMD EPYC).", "r²SCAN relaxation of the glass in the DFT code, 6 runs (117 atoms): 201 to 480 s each on 16 vCPUs (AMD EPYC, Intel Xeon).", "levels of the glass in the DFT code, once with HSE06 and twice with dielectric-dependent PBE0, 6 runs (117 atoms): 393 to 730 s each on 16 vCPUs (AMD EPYC, Intel Xeon).", "melt and quench of the insulator on the channel with PET-MAD, 10 runs (307 atoms): 1,195 to 2,405 s each on 16 vCPUs (AMD EPYC, Intel Xeon).", "r²SCAN relaxation of the stack in the DFT code, 10 runs (397 atoms): 407 to 782 s each on 16 vCPUs (AMD EPYC, Intel Xeon)."]}